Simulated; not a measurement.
{"formula": "SrCuNpS3", "space_group": "Cmcm", "property": "orbital make-up of the electronic states", "method": {"name": "r²SCAN, with Löwdin's projections of the states", "program": "our DFT code", "known_error": "In our tests on 61 crystals, our DFT code and VASP agreed within 0.05 eV on a centre and 1 point on a share nine times in ten, but another choice of orbitals often changes a share by 10 to 60% of itself, and typically moves a centre by 0.1 eV, or by 0.3 for an early metal's d and 0.7 for a metal's p."}, "notes": ["Our DFT code projects the states on free atoms' orbitals, made orthogonal by Löwdin's method, and our own script averages over energy, so counts and shares are approximate.", "A shell's centre is the mean energy of the middle 80% of its filled states, over all its element's atoms, and its marks are the means around their 10% and 90% points. Its count includes its share of the bonds, so a formally empty shell has one too.", "Energies are from the valence-band top, and states are counted down to −12 eV, or −17 for Np 6d and S 3p. A shell may have gaps between its marks, so its centre is a mean and needn't be a level. Weight in a distant band can pull a mark far out, and the centre too.", "In reality the 5f states of Np are much changed by spin–orbit coupling and by correlation, which are left out, so their figures are only a rough guide.", "The shares of the highest filled and the lowest empty state are means over any states that are degenerate with them. Those within 0.3 eV can differ, since a flatter band nearby can outweigh that state.", "The rest of the states lies in shells that aren't named, such as most elements' outer s, or in no orbital, as between the atoms. Most metals' empty p shells aren't projected on, so their neighbours' counts and shares take in part of that weight.", "The empty d shell of Sr is projected on for the shares, and not for the counts.", "The d shells of Sr and Np are wide enough to take in part of the neighbours' states, so their weight in the filled states can be too high.", "The remaining notes are on the crystal's structure and ground state.", "A partly filled 5f shell has several states in r²SCAN, and a calculation can end in one that is up to 0.1 eV per atom above the lowest, with another gap and another ranking of the magnetic orders.", "The ground state's moments on neptunium are the spins alone, without the orbital moments that spin–orbit coupling brings. The real moments on neptunium, and their order, may be quite different, or they may vanish.", "r²SCAN puts the filled 5f levels of neptunium too high and the empty ones too low, so the real gap may be much wider than r²SCAN's.", "r²SCAN can choose the wrong magnetic order, or give one to a crystal that really has none."], "caution": "The crystal's structure or ground state is in some doubt; see the notes after the results.", "structure": {"cell": {"a": 3.996, "b": 12.998, "c": 10.537}, "sites": [["Sr", "4c", 0, 0.2518, 0.25], ["Cu", "4c", 0, 0.5275, 0.25], ["Np", "4a", 0, 0, 0], ["S", "4c", 0, 0.9245, 0.25], ["S", "8f", 0, 0.3616, 0.577]], "relaxed_in": "r²SCAN", "starting_structure": "a calculated one from the Alexandria database"}, "values": {"filled_shells": {"Cu 3d": {"electrons_per_atom": 9.7, "centre_eV": -2.92, "lower_mark_eV": -4.5, "upper_mark_eV": -1.8}, "Np 6d": {"electrons_per_atom": 2.1, "centre_eV": null, "lower_mark_eV": null, "upper_mark_eV": -2.0}, "Np 5f": {"electrons_per_atom": 4.2, "centre_eV": -0.69, "lower_mark_eV": -2.4, "upper_mark_eV": -0.3}, "S 3p": {"electrons_per_atom": 4.9, "centre_eV": -3.91, "lower_mark_eV": -5.4, "upper_mark_eV": -2.0}}, "shares_within_0.3_eV_of_the_valence_band_top_percent": {"Np 5f": 78, "S 3p": 13, "Cu 3d": 3, "Np 6d": 2, "Sr 4d": 2, "the rest": 1}, "shares_within_0.3_eV_of_the_conduction_band_bottom_percent": {"Np 6d": 51, "Sr 4d": 23, "S 3p": 8, "Np 5f": 7, "Cu 3d": 5, "the rest": 5}, "shares_of_the_highest_filled_state_percent": {"Np 5f": 74, "S 3p": 20, "Cu 3d": 3, "Sr 4d": 2, "the rest": 1}, "shares_of_the_lowest_empty_state_percent": {"Np 6d": 54, "Sr 4d": 26, "Cu 3d": 7, "S 3p": 7, "the rest": 6}, "other_spins_edge_below_the_valence_band_top_eV": 1.32, "other_spins_edge_above_the_conduction_band_bottom_eV": 0.41, "top_and_bottom_have_opposite_spins": false}, "ground_state": {"method": "r²SCAN", "program": "our DFT code", "energy_above_hull_meV_per_atom": null, "magnetic_order": "ferromagnetic", "kind_of_order_is_decided_in_this_method": false}, "notes_on_the_results": {"notes": ["Part of Np 6d lies far down, among the s bands, which pull its lower mark down to −13.6 eV, and can pull its centre too, which comes out at −5.31 eV, so neither is given as a value.", "The remaining notes are on the crystal's structure and ground state.", "The magnetic order is undecided, since the lowest states are too close to rank with confidence.", "The gap depends on the order: in r²SCAN and on the same k-points, another state, with opposed spins and no net moment, has a gap that is 0.20 eV wider.", "An order of the f orbitals shifts atoms by up to 0.03 Å, which is averaged out in the structure that is given.", "The f electrons can settle in several states here, and a plain start needn't reach the lowest. So after a first relaxation and search of the magnetic orders, our DFT code searched for it, on coarse settings and with no symmetry imposed. The r²SCAN structure and order were then found again, starting from that search's orbitals, which have less symmetry than the structure that is given, as the final ones may. A lower state may still exist, as in a larger cell. The crystal isn't compared with competing phases, since their orbitals weren't searched in that way. The ground state wasn't run with spin–orbit coupling."]}, "run_times": {"this_property": ["Our DFT code, r²SCAN single point with density of states, 2 runs (12 atoms, 120 k-points, 810-point k-mesh for the density of states, spin-polarised): 6.3 to 6.8 min each on 4 vCPUs (Intel Xeon).", "Of these, the runs added for the analysis of the shells (methods run: r²SCAN) used 27 vCPU-minutes.", "Of these, the runs added for the analysis of the band edges (methods run: r²SCAN) used 25 vCPU-minutes.", "A calculation may also rest on runs that weren't added for it."]}}